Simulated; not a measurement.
{"formula": "Y2FeAlC", "space_group": "P4/mmm", "property": "relaxed structure and formation energy", "method": {"name": "r²SCAN", "program": "dft", "known_error": "On magnetic metals in our tests, it missed measured formation enthalpies by 0.08 eV per atom and volumes by 2% on average. Its competing phases and elements may have used any of our builds. Put on one zero, their energies agreed within 0.13 meV per atom in nine of ten, but about one magnetic run in fifty ended in another state."}, "notes": ["A learned potential took the relaxation's first steps, and DFT finished it. No distortion of lower symmetry was looked for, except any that an order of spins or orbitals brings, so the crystal may be unstable against one.", "The hull is built from a list of measured and predicted phases of these elements, in the same method. Most of those were relaxed by a learned potential and then loosely by DFT, which in a few left the potential's cell as it was.", "In our tests the cohesive energies of 22 transition metals missed by 0.4 eV per atom on average, and a compound carries its elements' errors in proportion.", "The states at the Fermi level are averaged over about 0.1 eV.", "Our list of phases has no other structure of this formula, so none was compared.", "r²SCAN puts the magnetic metals Cr, Fe and Co too low in energy beside many of their compounds, so one that has been made can seem unstable, most of all where that element is among its competing phases. In our tests, the formation energies of CoSb, Co₂P, Zr₂Co, HfCo₂, FeGe, FeSi and Cr₃Si lay about 0.1 to 0.2 eV per atom above measured ones, but those of Pt's alloys with Cr or Fe (CrPt₃, FePt, FePt₃ and Fe₃Pt) lay about as far below.", "r²SCAN can give a metal moments that are too large, or that the real one lacks, and can choose the wrong order."], "values": {"formation_energy_eV_per_atom": -0.361, "energy_above_hull_meV_per_atom": 77, "cohesive_energy_eV_per_atom": 5.18, "band_gap_eV": 0.0, "states_at_fermi_level_per_eV_per_atom": 0.44, "unenhanced_sommerfeld_coefficient_mJ_per_K2_per_mol_of_atoms": 1.03, "density_g_per_cm3": 4.82, "volume_Å3_per_atom": 18.79, "magnetic_order": "antiferromagnetic", "kind_of_order_is_decided_in_this_method": true, "net_moment_μB_per_formula_unit": 0.0, "dimensions_of_bonding": 3, "is_polar": false, "nearest_neighbours_Å": {"Fe–C": 1.88, "Y–C": 2.5, "Y–Al": 3.13}, "neighbours": {"Y": "2 C at 2.50 Å (180° apart), 4 Fe at 3.13 Å, 4 Al at 3.13 Å and 4 Y at 3.53 Å", "Fe": "2 C at 1.88 Å (180° apart) and 8 Y at 3.13 Å", "Al": "8 Y at 3.13 Å", "C": "2 Fe at 1.88 Å (180° apart) and 4 Y at 2.50 Å [CFe₂Y₄ octahedron]"}, "shortest_distances_of_other_pairs_Å": {"Fe–Al": 3.53, "Fe–Fe": 3.76, "Al–Al": 3.76}, "lowest_mixture_of_other_formulas": [{"formula": "Y3AlC", "space_group": "Pm-3m", "share_of_atoms": 0.5, "formation_energy_eV_per_atom": -0.534, "structure_is_from": "the Materials Project"}, {"formula": "Fe3Al", "space_group": "R-3m", "share_of_atoms": 0.267, "formation_energy_eV_per_atom": -0.188, "structure_is_from": "our own calculations"}, {"formula": "Y3AlC3", "space_group": "Pmma", "share_of_atoms": 0.233, "formation_energy_eV_per_atom": -0.519, "structure_is_from": "the Materials Project"}], "energy_above_that_mixture_meV_per_atom": 77}, "structure": {"cell": {"a": 4.999, "c": 3.759}, "sites": [["Y", "2e", 0, 0.5, 0.5], ["Fe", "1a", 0, 0, 0], ["Al", "1c", 0.5, 0.5, 0], ["C", "1b", 0, 0, 0.5]], "relaxed_in": "r²SCAN", "before_relaxation": {"source": "a calculated one from the Open Quantum Materials Database", "space_group": "P4/mmm", "cell": {"a": 4.976, "c": 3.687}, "sites": [["Y", "2e", 0, 0.5, 0.5], ["Fe", "1a", 0, 0, 0], ["Al", "1c", 0.5, 0.5, 0], ["C", "1b", 0, 0, 0.5]]}}, "notes_on_the_results": {"notes": ["The formation energy is relative to hcp Y (ferromagnetic in r²SCAN, unlike the real metal; the moments lower that metal by about 40 meV per Y atom), ferromagnetic bcc Fe, fcc Al and graphite."]}, "run_times": {"relaxation_and_ground_state": ["The learned potential PET-OMat, first guess at the structure, which DFT may not use (5 atoms): 10 s on 4 vCPUs (AMD EPYC).", "r²SCAN single point, 22 runs: from 6 s (5 atoms, 448 k-points, light settings) to 22 s (10 atoms, 256 k-points, spin-polarised, light settings) on 4 vCPUs (AMD EPYC), summing to 5.3 min.", "r²SCAN single point, 6 runs (spin-polarised): from 9 s (10 atoms, 490 k-points) to 26 s (20 atoms, 240 k-points) on 16 vCPUs (AMD EPYC), summing to 97 s.", "r²SCAN relaxation, 2 runs (5 atoms, spin-polarised): 16 s (432 k-points, 5 steps) and 19 s (384 k-points, 6 steps) on 4 vCPUs (AMD EPYC).", "r²SCAN relaxation, 3 runs (spin-polarised): from 13 s (10 atoms, 490 k-points, 4 steps) to 27 s (20 atoms, 120 k-points, 6 steps) on 16 vCPUs (AMD EPYC), summing to 54 s.", "r²SCAN single point with band energies (10 atoms, 490 k-points, bands at 144 k-points, spin-polarised): 14 s on 16 vCPUs (AMD EPYC).", "Together these used 68 vCPU-minutes."]}}